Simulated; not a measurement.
{"formula": "Co2P3O10", "space_group": "C2/c", "property": "lattice thermal conductivity", "of": {"temperature_K": 300}, "method": {"name": "harmonic phonons by finite displacements in r²SCAN+U", "program": "Our DFT code for the forces and phonopy 4.13 for the interpolation, with our own scripts for the force constants and sums", "known_error": "In our tests of r²SCAN, 11 of 136 crystals with a measured structure had an imaginary mode, and in 7 crystals whose lowest mode was at 20i to 73i cm⁻¹, VASP's lay within 9 cm⁻¹ of it."}, "notes": ["r²SCAN can invent an imaginary mode in a magnetic metal: in our test it gave a stable ferromagnet (hcp Co) a large one, in two programs.", "The k-points can move a metal's low modes far: in our tests a denser mesh raised one by half in one metal, and made a large imaginary one real in another.", "The remaining notes are on the crystal's structure and ground state.", "In our tests on oxides, the gap in r²SCAN with a U missed measured ones by 0.5 eV on average, and was about as often too wide as too narrow.", "r²SCAN+U can choose the wrong magnetic order, or give one to a crystal that really has none."], "caution": "Some of these results are doubtful; see the notes after them.", "structure": {"cell": {"a": 13.455, "b": 7.894, "c": 9.384, "beta": 114.44}, "sites": [["Co", "8f", 0.2634, -0.0451, 0.0111], ["P", "4e", 0, 0.5725, 0.25], ["P", "8f", 0.1856, 0.2322, 0.7511], ["O", "8f", 0.0623, 0.3035, 0.6816], ["O", "8f", 0.0786, 0.472, 0.3846], ["O", "8f", 0.1827, 0.0555, 0.8118], ["O", "8f", 0.2127, 0.2292, 0.6071], ["O", "8f", 0.242, 0.1483, 0.125]], "relaxed_in": "r²SCAN+U (U = 2.3 eV on Co)", "starting_structure": "a calculated one from the Materials Project"}, "values": {"conductivity_W_per_m_K": null}, "ground_state": {"method": "r²SCAN+U", "program": "our DFT code", "energy_above_hull_meV_per_atom": 53, "magnetic_order": "antiferromagnetic"}, "notes_on_the_results": {"notes": ["No conductivity was calculated, since the Boltzmann equation needs every phonon to be real.", "With so small a gap the electrons are smeared by 0.15 eV, as a metal's are, which can put some of them across it.", "There are imaginary modes at 4 of the 6 wavevectors that were calculated. The lowest calculated mode is 171i cm⁻¹ at Γ. It has 91% of its kinetic energy on O. O moves furthest. So the crystal, as calculated, would distort at 0 K, unless zero-point motion prevents it. Heat can make such a structure stable, which harmonic phonons can't show.", "The remaining notes are on the crystal's structure and ground state.", "The crystal's relaxation moved far from the starting structure.", "Another structure of this formula, one from the Materials Project in space group P2_1/m, lies 26 meV per atom below the crystal."]}, "run_times": {"this_property": ["Our DFT code, r²SCAN+U single point, 208 runs (spin-polarised): from 68 s (30 atoms, 96 k-points) to 9.3 min (60 atoms, 48 k-points) on 16 vCPUs, summing to 16 h.", "phonopy, phonon spectrum and thermal properties from given force constants (30 atoms): 3 s on 4 vCPUs (AMD EPYC).", "phonopy, phonon density of states from given force constants (30 atoms): 2 s on 4 vCPUs (AMD EPYC).", "Together these used 249 vCPU-hours."]}}